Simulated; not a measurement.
{"formula": "Ba2GeTe3", "space_group": "C2/c", "property": "electric field gradients and quadrupole couplings", "method": {"name": "r²SCAN+rVV10", "program": "dft", "known_error": "In our tests on 74 crystals, 83 quadrupole couplings of various elements lay typically 10% from the measured ones, and within 25% four times in five, though small ones can be far off."}, "notes": ["The gradients are for atoms at rest. Vzz is the tensor's principal value of largest size. A coupling is the size of eQVzz/h, for the isotope's tabulated quadrupole moment Q (Stone, IAEA, INDC(NDS)-0833, 2021). A site's number counts its element's sites in the structure's order.", "Spin–orbit coupling is left out, which can move the gradients at and beside Te. In our tests it moved some heavy elements' by next to nothing, and Bi's in Bi₂Se₃ by over half.", "The remaining notes are on the crystal's structure and ground state.", "The gap in r²SCAN+rVV10 is typically 20 to 30% too narrow, by our tests."], "values": {"sites": {"Ba": {"Vzz_1e21_V_per_m2": 2.07, "asymmetry": 0.34, "Vzz_axis": "at 54° to its shortest bond (to Te)", "isotope": "137Ba", "quadrupole_coupling_size_MHz": 11.8, "highest_NQR_line_MHz": 6.03}, "Ge": {"Vzz_1e21_V_per_m2": -8.73, "asymmetry": 0.05, "isotope": "73Ge", "quadrupole_coupling_size_MHz": 41.4, "highest_NQR_line_MHz": 6.89}, "Te1": {"Vzz_1e21_V_per_m2": 34.1, "asymmetry": 0.14}, "Te2": {"Vzz_1e21_V_per_m2": -15.7, "asymmetry": 0.44}}}, "structure": {"cell": {"a": 15, "b": 6.908, "c": 9.44, "beta": 108.35}, "sites": [["Ba", "8f", 0.1721, 0.0013, 0.0859], ["Ge", "4e", 0, 0.4563, 0.25], ["Te", "4e", 0, 0.0591, 0.25], ["Te", "8f", 0.1467, 0.4991, 0.5735]], "relaxed_in": "r²SCAN+rVV10", "starting_structure": "a calculated one from the Alexandria database"}, "ground_state": {"method": "r²SCAN+rVV10", "program": "dft", "energy_above_hull_meV_per_atom": 134, "magnetic_order": "none"}, "run_times": {"this_property": ["r²SCAN+rVV10 single point with electric field gradients (12 atoms, 96 k-points): 13 s on 16 vCPUs (AMD EPYC)."]}}